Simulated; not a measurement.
{"formula": "ScZrCSe", "space_group": "P-3m1", "property": "relaxed structure and formation energy", "method": {"name": "r²SCAN", "program": "dft", "known_error": "On compounds other than oxides and halides in our tests, it missed measured formation enthalpies by 0.06 eV per atom and volumes by 1.6% on average. Its competing phases and elements may have used any of our builds. Put on one zero, their energies agreed within 0.13 meV per atom in nine of ten, but about one magnetic run in fifty ended in another state."}, "notes": ["A learned potential took the relaxation's first steps, and DFT finished it. No distortion of lower symmetry was looked for, except any that an order of spins or orbitals brings, so the crystal may be unstable against one.", "The hull is built from a list of measured and predicted phases of these elements, in the same method. Most of those were relaxed by a learned potential and then loosely by DFT, which in a few left the potential's cell as it was.", "In our tests the cohesive energies of 22 transition metals missed by 0.4 eV per atom on average, and a compound carries its elements' errors in proportion.", "The states at the Fermi level are averaged over about 0.1 eV.", "A label such as C1 counts that element's sites, in the structure's order.", "Our list of phases has no other structure of this formula, so none was compared."], "structure": {"cell": {"a": 3.491, "c": 12.466}, "sites": [["Sc", "2d", "1/3", "2/3", 0.0956], ["Zr", "2d", "1/3", "2/3", 0.4029], ["C", "1a", 0, 0, 0], ["C", "1b", 0, 0, 0.5], ["Se", "2d", "1/3", "2/3", 0.7501]], "relaxed_in": "r²SCAN", "before_relaxation": {"source": "a calculated one from the Open Quantum Materials Database", "space_group": "P-3m1", "cell": {"a": 3.493, "c": 12.527}, "sites": [["Sc", "2d", "1/3", "2/3", 0.0956], ["Zr", "2d", "1/3", "2/3", 0.4029], ["C", "1a", 0, 0, 0], ["C", "1b", 0, 0, 0.5], ["Se", "2d", "1/3", "2/3", 0.7501]]}}, "values": {"formation_energy_eV_per_atom": -1.387, "energy_above_hull_meV_per_atom": 37, "cohesive_energy_eV_per_atom": 6.35, "band_gap_eV": 0.0, "states_at_fermi_level_per_eV_per_atom": 0.24, "unenhanced_sommerfeld_coefficient_mJ_per_K2_per_mol_of_atoms": 0.57, "density_g_per_cm3": 5.73, "volume_Å3_per_atom": 16.45, "magnetic_order": "none", "dimensions_of_bonding": 3, "is_polar": false, "nearest_neighbours_Å": {"Sc–C": 2.34, "Zr–C": 2.35, "Zr–Se": 2.78}, "neighbours": {"Sc": "3 C at 2.34 Å, 3 Se at 2.79 Å and 9 Sc (3 at 3.12 and 6 at 3.49 Å) [ScC₃Se₃ octahedron, angles 78 to 96°]", "Zr": "3 C at 2.35 Å, 3 Se at 2.78 Å and 9 Zr (3 at 3.15 and 6 at 3.49 Å) [ZrC₃Se₃ octahedron, angles 78 to 96°]", "C1": "6 Sc at 2.34 Å", "C2": "6 Zr at 2.35 Å", "Se": "3 Zr at 2.78 Å and 3 Sc at 2.79 Å"}, "shortest_distances_of_other_pairs_Å": {"Sc–Zr": 3.83}, "lowest_mixture_of_other_formulas": [{"formula": "Zr10C9", "space_group": "C2/c", "share_of_atoms": 0.432, "formation_energy_eV_per_atom": -0.987, "structure_is_from": "the Materials Project"}, {"formula": "Sc6CSe5", "space_group": "C2/m", "share_of_atoms": 0.273, "formation_energy_eV_per_atom": -1.71, "structure_is_by_analogy": true}, {"formula": "Sc5Se6", "space_group": "C2/m", "share_of_atoms": 0.25, "formation_energy_eV_per_atom": -1.941, "structure_is_from": "Alexandria"}, {"formula": "ZrC", "space_group": "Fm-3m", "share_of_atoms": 0.045, "formation_energy_eV_per_atom": -1.003, "structure_is_from": "the Materials Project"}], "energy_above_that_mixture_meV_per_atom": 37}, "notes_on_the_results": {"notes": ["Through its 3 C and 3 Se, Sc shares a face with 1 Zr, edges with 9 Sc, and corners with 3 Sc (Sc–C–Sc 180°) and 6 Zr. Through its 3 C and 3 Se, Zr shares a face with 1 Sc, edges with 9 Zr, and corners with 6 Sc and 3 Zr (Zr–C–Zr 180°).", "The formation energy is relative to hcp Sc (ferromagnetic in r²SCAN, unlike the real metal; the moments lower that metal by about 40 meV per Sc atom), ω-Zr (lower in r²SCAN than its usual form), graphite and trigonal Se.", "No lower state came from starting with parallel spins.", "Its electrons could fill whole bands, but these overlap the next by at least 0.73 eV."]}, "run_times": {"relaxation_and_ground_state": ["The learned potential PET-MAD, first guess at the structure, which DFT may not use (8 atoms): 11 s on 4 vCPUs (AMD EPYC).", "r²SCAN single point, 5 runs (8 atoms): from 6 s (300 k-points, light settings) to 13 s (784 k-points) on 4 vCPUs (AMD EPYC), summing to 50 s.", "r²SCAN relaxation (8 atoms, 324 k-points, 5 steps): 15 s on 4 vCPUs (AMD EPYC).", "r²SCAN single point with band energies (8 atoms, 450 k-points, bands at 182 k-points): 10 s on 16 vCPUs (AMD EPYC).", "Together these used 7.7 vCPU-minutes."]}}